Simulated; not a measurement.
{"material": "amorphous SiO₂/largely crystalline HfO₂ with an oxide layer of 50% Ca and 50% Po", "family": "dipole layers between amorphous silica and largely crystalline hafnia", "design": {"dopant": "Ca", "codopant": "Po", "share": 50}, "added_cations_1e14_per_cm2": {"Ca": 3.63, "Po": 3.63}, "method": "Learned potentials made this structure. NEP89 quenched the two films, and PET-MAD relaxed them, and then, with every mass set to 25 u, melted the middle of the stack at 5000 K, held it at 3200 K for 4.5 ps, cooled it to 1400 K in 9 ps and then to 100 K, and relaxed it. r²SCAN at 500 eV (PAW, Γ point, dipole correction) then relaxed it for up to 12 steps, towards 0.12 eV/Å. Atoms tagged 0 stayed where the potentials put them, and those tagged 2 moved as one body. The undoped stacks' and crystalline oxides' values were calculated beforehand in the DFT code, with the same PAW files. A threshold shift is the vacuum step of a blank, which is the same stack with a layer of HfO₂, less this stack's.", "check_against_measurements": "This method missed its check: for six elements, differences between mean shifts were 0.32 V off, where 0.25 was allowed and predicting no change gives 0.44. That supports a large change's direction, and not its size. The other quantities are unchecked. No measured shift was compared for Ca. No measured shift was compared for Po.", "limits": "There is no silicon channel, gate metal or fixed charge, and the layer was put at the interface by hand. The potentials have no explicit long-range electrostatics. PET-MAD's energies favour large dipoles more than r²SCAN's do, so it probably exaggerates differences between layers. The slab's free faces can set its gap. The melt's height is fixed by an assumed volume for each oxide, which the added thickness mostly repeats.", "note": "This is one small glass. Its step scatters from glass to glass by 0.6 to 1.2 V, depending on the layer, so only the mean of many is a prediction. A state's shares are as the DFT code divides it among the atoms, and another division would give other shares.", "zero_of_the_shifts": "The blank only adds HfO₂ to HfO₂, which should shift nothing, yet its vacuum step lies 0.26 ± 0.05 V from that of the stack with no layer, for an unknown cause. So the zero of these shifts is unsure by about that much, and those from the blank were mostly more negative than the measured ones.", "threshold_shift_of_all_cells_V": {"mean": -0.968, "standard_error": 0.074, "cells": 127, "mean_from_the_stack_with_no_layer": -0.707}, "r2SCAN": {"vacuum_step_hafnia_less_silica_eV": 0.369, "slab_gap_eV": 3.574, "highest_filled_state_shares": {"Si": 0.01, "O": 0.9, "Hf": 0.02, "Ca": 0.0, "Po": 0.06}, "lowest_empty_state_shares": {"Si": 0.05, "O": 0.46, "Hf": 0.0, "Ca": 0.03, "Po": 0.46}, "threshold_shift_V": -0.765, "largest_force_left_eV_per_angstrom": 0.95, "dopants": {"Ca": {"effective_coordination_number": 5.2, "oxygen_bond_angstrom": 2.362, "share_of_its_oxygens_on_Si": 0.62, "share_of_its_oxygens_on_Hf": 0.54}, "Po": {"effective_coordination_number": 4.07, "oxygen_bond_angstrom": 2.11, "share_of_its_oxygens_on_Si": 0.61, "share_of_its_oxygens_on_Hf": 0.33}}, "Si_O_Si_bridges": 38, "oxygens_on_one_Si": 20, "O_O_bonds": 0}, "structure_from_the_learned_potentials": {"cell_angstrom": [10.5, 10.5, 30.0], "elements": "Si O O Si Si Si Si O O Si Si O Si O O O O O O Si O O Si O O O O Si O Si O Si O O O O O O Si O O O Si O Si O Si Si O Si O Si Si O O Si O O O O O O O Si O Si O O O O O O O O O O Hf O O O O O O Hf Hf O Hf Hf Hf Hf O Hf O O Hf Hf Hf O O O O O O Hf Hf O O O O O O O Hf O O Hf O O O O O Hf O Hf O O O O O O O Hf O Hf O Hf Hf O O O Hf O Hf Hf O Ca O Ca O Po O Ca O O O O Ca O Po Po Po O O O", "tags": "11100111110010101000110110011010100010101011100001110010100110110111010111121121121111111211121121112122112111212211122121112212122112112111221111111111111111111111", "positions_angstrom": [[9.834, 9.267, 16.069], [4.447, 5.594, 9.942], [1.006, 7.182, 10.4], [3.596, 3.694, 6.55], [5.059, 10.08, 8.37], [7.919, 2.173, 12.057], [10.242, 6.308, 10.696], [2.282, 5.979, 15.026], [0.186, 8.201, 15.18], [2.587, 6.282, 13.465], [6.963, 6.134, 8.137], [6.933, 4.547, 8.428], [9.532, 10.156, 10.976], [4.485, 0.013, 5.16], [8.497, 2.992, 13.297], [4.47, 0.942, 7.674], [2.32, 9.31, 11.205], [0.477, 1.61, 7.817], [4.698, 9.013, 7.222], [1.615, 8.083, 7.009], [6.51, 6.0, 11.859], [8.026, 3.27, 10.806], [4.222, 6.594, 6.503], [1.031, 2.843, 11.677], [8.787, 0.871, 11.704], [10.227, 4.294, 7.159], [6.672, 10.283, 8.536], [1.422, 9.064, 12.569], [4.08, 0.675, 11.709], [5.058, 1.201, 6.156], [6.412, 6.238, 14.349], [3.952, 9.093, 5.758], [10.305, 0.182, 9.679], [4.401, 7.62, 5.222], [2.312, 8.982, 5.8], [0.42, 6.954, 6.936], [6.343, 3.912, 17.67], [8.428, 6.353, 7.435], [4.449, 4.062, 9.633], [5.656, 6.439, 7.245], [10.414, 9.436, 12.13], [4.059, 3.789, 8.098], [3.147, 0.068, 10.626], [3.409, 3.325, 10.737], [7.22, 3.26, 9.399], [4.502, 2.638, 5.706], [7.608, 0.792, 7.638], [0.862, 3.185, 7.634], [8.03, 2.126, 8.509], [5.491, 5.764, 13.124], [1.676, 7.52, 12.974], [1.907, 2.784, 10.317], [9.959, 5.845, 7.675], [2.048, 3.235, 6.534], [5.171, 4.2, 13.119], [10.395, 0.1, 8.071], [6.783, 7.226, 9.331], [1.39, 3.783, 9.061], [3.802, 5.15, 5.902], [4.153, 9.665, 9.632], [10.445, 4.4, 14.091], [8.996, 0.065, 7.208], [10.354, 5.062, 11.726], [7.314, 0.081, 16.387], [0.916, 9.347, 7.81], [0.77, 4.127, 12.717], [5.688, 3.0, 9.917], [4.106, 6.647, 12.993], [6.688, 1.162, 6.321], [9.836, 5.678, 9.271], [2.917, 7.122, 7.418], [6.432, 1.687, 12.399], [3.893, 0.086, 20.86], [1.298, 0.829, 20.55], [6.821, 8.156, 20.631], [6.852, 0.306, 24.84], [7.596, 3.242, 19.054], [2.474, 0.064, 18.246], [8.781, 6.083, 23.2], [8.042, 4.527, 15.407], [3.414, 8.379, 15.896], [10.046, 4.043, 22.459], [1.152, 2.4, 17.878], [6.992, 10.119, 19.872], [0.28, 4.092, 18.501], [7.923, 5.935, 19.045], [9.534, 7.123, 18.902], [4.154, 4.635, 17.878], [0.254, 2.401, 21.47], [5.379, 5.883, 23.71], [6.532, 4.156, 20.47], [5.737, 2.328, 21.726], [4.734, 4.891, 16.017], [3.692, 9.474, 23.668], [3.054, 9.309, 19.636], [10.407, 5.982, 21.989], [7.718, 7.661, 22.494], [4.047, 2.602, 20.59], [8.344, 9.609, 15.55], [3.92, 2.659, 17.733], [6.764, 4.884, 24.684], [7.744, 0.074, 17.973], [0.484, 7.584, 22.964], [5.612, 9.925, 23.65], [2.31, 6.47, 19.831], [9.294, 7.497, 21.052], [7.525, 2.749, 22.751], [6.318, 6.17, 22.026], [1.046, 2.213, 14.352], [3.394, 7.735, 21.158], [2.103, 2.546, 22.585], [8.99, 10.049, 20.256], [2.856, 0.618, 22.413], [6.177, 7.954, 23.82], [0.312, 5.763, 19.963], [6.166, 6.134, 20.015], [3.985, 5.297, 20.082], [6.497, 0.338, 22.033], [4.737, 4.17, 22.687], [5.746, 10.197, 16.255], [3.625, 6.614, 24.212], [3.084, 4.036, 21.675], [1.108, 8.356, 20.032], [6.6, 5.656, 16.328], [8.66, 9.34, 23.112], [10.004, 0.874, 22.555], [7.464, 1.603, 15.79], [9.016, 2.47, 24.79], [3.919, 1.869, 14.3], [1.952, 5.709, 22.178], [4.572, 1.36, 23.237], [5.064, 8.451, 17.136], [9.825, 8.686, 17.622], [8.294, 0.999, 23.671], [0.131, 0.182, 16.188], [10.303, 9.364, 21.736], [8.418, 4.126, 23.885], [6.758, 7.618, 16.612], [9.534, 2.982, 19.954], [1.627, 3.518, 20.164], [2.575, 7.742, 22.968], [1.57, 9.673, 22.716], [2.671, 1.872, 19.088], [4.618, 2.381, 12.543], [2.206, 5.206, 18.067], [10.272, 0.437, 18.501], [1.997, 10.053, 13.681], [3.108, 7.284, 10.056], [10.212, 5.877, 17.547], [7.147, 7.913, 11.164], [8.5, 9.152, 10.262], [8.458, 5.34, 13.251], [2.221, 4.873, 12.759], [9.122, 3.288, 17.568], [8.906, 6.94, 11.524], [3.163, 7.663, 18.438], [5.375, 2.462, 15.945], [6.674, 1.66, 19.903], [9.277, 2.897, 15.326], [2.128, 0.883, 15.223], [1.732, 7.327, 16.405], [5.348, 6.346, 18.137], [5.18, 9.386, 18.904], [2.245, 1.222, 9.908]]}, "structure_after_r2SCAN": {"cell_angstrom": [10.5, 10.5, 30.0], "elements": "Si O O Si Si Si Si O O Si Si O Si O O O O O O Si O O Si O O O O Si O Si O Si O O O O O O Si O O O Si O Si O Si Si O Si O Si Si O O Si O O O O O O O Si O Si O O O O O O O O O O Hf O O O O O O Hf Hf O Hf Hf Hf Hf O Hf O O Hf Hf Hf O O O O O O Hf Hf O O O O O O O Hf O O Hf O O O O O Hf O Hf O O O O O O O Hf O Hf O Hf Hf O O O Hf O Hf Hf O Ca O Ca O Po O Ca O O O O Ca O Po Po Po O O O", "tags": "11100111110010101000110110011010100010101011100001110010100110110111010111121121121111111211121121112122112111212211122121112212122112112111221111111111111111111111", "positions_angstrom": [[10.629, 9.54, 16.468], [4.703, 5.686, 9.863], [1.179, 7.433, 10.255], [3.596, 3.694, 6.55], [5.059, 10.08, 8.37], [8.391, 2.622, 12.122], [10.376, 6.627, 10.568], [2.954, 6.237, 14.996], [1.052, 8.48, 15.653], [2.992, 6.683, 13.458], [6.963, 6.134, 8.137], [6.933, 4.547, 8.428], [9.595, 10.482, 11.231], [4.485, 0.013, 5.16], [8.827, 3.551, 13.339], [4.47, 0.942, 7.674], [2.525, 9.544, 11.381], [0.477, 1.61, 7.817], [4.698, 9.013, 7.222], [1.615, 8.083, 7.009], [6.919, 6.16, 11.977], [8.24, 3.513, 10.717], [4.222, 6.594, 6.503], [1.247, 3.268, 11.763], [9.528, 1.498, 11.803], [10.227, 4.294, 7.159], [6.672, 10.283, 8.536], [1.61, 9.448, 12.727], [4.3, 0.978, 11.64], [5.058, 1.201, 6.156], [6.675, 6.155, 14.44], [3.952, 9.093, 5.758], [10.078, -0.039, 9.662], [4.401, 7.62, 5.222], [2.312, 8.982, 5.8], [0.42, 6.954, 6.936], [7.292, 4.202, 17.847], [8.428, 6.353, 7.435], [4.574, 4.138, 9.598], [5.656, 6.439, 7.245], [10.586, 9.636, 12.224], [4.059, 3.789, 8.098], [3.282, 0.269, 10.685], [3.502, 3.512, 10.677], [7.314, 3.299, 9.417], [4.502, 2.638, 5.706], [7.608, 0.792, 7.638], [0.862, 3.185, 7.634], [8.03, 2.126, 8.509], [5.78, 5.894, 13.134], [2.018, 7.948, 13.192], [2.013, 2.961, 10.362], [9.959, 5.845, 7.675], [2.048, 3.235, 6.534], [5.215, 4.411, 13.004], [10.395, 0.1, 8.071], [6.964, 7.369, 9.197], [1.39, 3.783, 9.061], [3.802, 5.15, 5.902], [4.194, 9.773, 9.68], [11.02, 4.774, 14.095], [8.996, 0.065, 7.208], [10.499, 5.532, 11.772], [8.149, 0.444, 16.646], [0.916, 9.347, 7.81], [1.088, 4.659, 12.609], [5.792, 3.059, 9.992], [4.52, 6.978, 12.905], [6.688, 1.162, 6.321], [9.974, 5.77, 9.271], [2.917, 7.122, 7.418], [6.95, 1.972, 12.483], [4.734, 0.627, 20.995], [2.134, 1.182, 20.858], [7.797, 8.56, 20.876], [7.804, 0.704, 25.115], [8.576, 3.734, 19.282], [3.34, 0.319, 18.572], [9.734, 6.48, 23.475], [8.833, 5.097, 15.622], [4.203, 8.676, 16.041], [10.998, 4.44, 22.734], [2.113, 2.66, 18.231], [7.974, 10.544, 20.138], [1.309, 4.395, 18.74], [8.94, 6.227, 19.404], [10.54, 7.457, 19.262], [5.182, 4.761, 18.412], [1.184, 2.812, 21.734], [6.332, 6.28, 23.985], [7.394, 4.571, 20.65], [6.708, 2.759, 21.978], [5.34, 5.0, 16.46], [4.645, 9.872, 23.943], [4.168, 9.599, 19.857], [11.364, 6.374, 22.282], [8.671, 8.058, 22.769], [5.041, 3.097, 20.812], [9.154, 9.882, 15.878], [4.899, 2.804, 18.117], [7.716, 5.282, 24.959], [8.582, 0.471, 18.224], [1.436, 7.981, 23.239], [6.564, 10.323, 23.925], [3.217, 6.825, 20.056], [10.251, 7.889, 21.346], [8.478, 3.147, 23.026], [7.283, 6.56, 22.29], [1.794, 2.712, 15.048], [4.322, 8.167, 21.408], [3.056, 2.943, 22.86], [9.92, 10.464, 20.548], [3.808, 1.015, 22.688], [7.13, 8.351, 24.095], [1.259, 6.031, 20.272], [7.127, 6.588, 20.268], [4.936, 5.761, 20.416], [7.45, 0.736, 22.308], [5.69, 4.567, 22.962], [6.564, 10.564, 16.535], [4.578, 7.012, 24.487], [4.035, 4.452, 21.97], [2.019, 8.594, 20.227], [7.156, 5.89, 16.423], [9.613, 9.738, 23.386], [10.957, 1.272, 22.83], [8.245, 1.937, 15.989], [9.969, 2.867, 25.064], [4.591, 1.931, 14.439], [2.905, 6.106, 22.453], [5.525, 1.758, 23.512], [5.823, 8.782, 17.257], [10.55, 9.03, 18.018], [9.246, 1.396, 23.946], [0.902, 0.473, 16.543], [11.253, 9.781, 22.042], [9.371, 4.523, 24.16], [7.298, 7.866, 16.432], [10.493, 3.368, 20.135], [2.589, 3.833, 20.466], [3.528, 8.139, 23.243], [2.523, 10.07, 22.991], [3.62, 2.119, 19.482], [5.091, 2.482, 12.631], [3.22, 5.424, 18.415], [11.278, 0.774, 18.832], [2.027, 10.622, 13.736], [3.294, 7.332, 10.312], [11.328, 6.311, 17.837], [7.158, 8.048, 11.064], [8.045, 9.934, 11.305], [8.857, 5.816, 13.416], [2.495, 5.482, 12.488], [10.132, 3.722, 17.641], [9.065, 7.426, 11.197], [4.073, 7.965, 18.595], [6.015, 2.555, 16.176], [7.717, 2.109, 20.192], [9.935, 3.38, 15.497], [2.718, 1.079, 15.419], [2.62, 7.424, 16.612], [6.334, 6.602, 18.372], [6.109, 9.647, 19.132], [2.222, 1.352, 10.065]]}, "run_times": ["melt and quench of 2 cells with the learned potential PET-MAD, 64 runs (164 atoms): 1,978 to 8,835 s each on 4 vCPUs (AMD EPYC, Intel Xeon).", "r²SCAN relaxation, 127 runs (164 atoms): 495 to 2,556 s each on 16 vCPUs (AMD EPYC, Intel Xeon).", "HSE06 single point, 4 runs (164 atoms): 1,406 to 2,789 s each on 16 vCPUs (Intel Xeon)."]}